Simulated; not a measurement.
{"formula": "Ti2Ir2BiAs", "space_group": "Pm", "property": "point defect", "of": {"defect": "S on As's site", "site": ["As", "1b", 0.1202, 0.5, 0.8783]}, "method": {"name": "r²SCAN supercell at one k-point, searched from several starting structures in PBEsol, corrected for its size, and set against HSE06's band edges", "program": "VASP 6.6.1, with our DFT code for the band edges and the permittivity, and pydefect 0.10.1 for the correction"}, "notes": ["Only the nearest neighbours are listed, so longer bonds may be left out.", "The remaining notes are on the crystal's structure and ground state.", "With spin–orbit coupling a gap in r²SCAN is usually too narrow, so it needn't be nearer the real one than the gap without."], "caution": "Some of these results are doubtful; see the notes after them.", "structure": {"cell": {"a": 10.539, "b": 4.289, "c": 10.606, "beta": 109.55}, "sites": [["Ti", "1a", 0, 0, 0], ["Ti", "1a", 0.2403, 0, 0.7553], ["Ti", "1a", 0.489, 0, 0.5099], ["Ti", "1a", 0.748, 0, 0.2739], ["Ti", "1b", 0.1194, 0.5, 0.3985], ["Ti", "1b", 0.3729, 0.5, 0.1353], ["Ti", "1b", 0.6128, 0.5, 0.8787], ["Ti", "1b", 0.8736, 0.5, 0.635], ["Ir", "1a", 0.0018, 0, 0.7563], ["Ir", "1a", 0.238, 0, 0.5174], ["Ir", "1a", 0.5071, 0, 0.2729], ["Ir", "1a", 0.7437, 0, 0.0078], ["Ir", "1b", 0.1239, 0.5, 0.1172], ["Ir", "1b", 0.3595, 0.5, 0.8732], ["Ir", "1b", 0.604, 0.5, 0.6242], ["Ir", "1b", 0.8728, 0.5, 0.4009], ["Bi", "1a", 0.2441, 0, 0.2622], ["Bi", "1a", 0.4926, 0, 0.0118], ["Bi", "1a", 0.7433, 0, 0.7555], ["Bi", "1b", 0.8746, 0.5, 0.1407], ["As", "1a", 0.9938, 0, 0.5134], ["As", "1b", 0.1202, 0.5, 0.8783], ["As", "1b", 0.3651, 0.5, 0.6342], ["As", "1b", 0.6203, 0.5, 0.39]], "relaxed_in": "r²SCAN", "starting_structure": "a calculated one from the Open Quantum Materials Database"}, "values": {"host_band_gap_eV": 1.24, "stable_charges": [1, 0], "further_charges_may_be_stable": true, "transition_levels": [{"charges": "+1/0", "above_valence_band_eV": 1.24, "below_conduction_band_eV": 0.01, "kind": "shallow donor"}], "formation_energy_with_fermi_level_at_valence_band_top_eV": {"+1": 1.56, "0": 2.79}, "formation_energy_with_fermi_level_in_mid_gap_eV": 2.18, "growth_for_these_energies": {"favours_the_defect": "most", "chemical_potentials_from_elements_at_0_K_eV": {"S": -2.16, "As": -0.99}, "in_equilibrium_with": ["the phases into which the crystal would decompose, in its place", "solid TiIr from OQMD", "solid TiIrAs (structure by analogy)", "solid Ti₃Ir₄ (structure by analogy)", "solid TiS from the Materials Project"]}}, "ground_state": {"method": "r²SCAN", "program": "our DFT code", "energy_above_hull_meV_per_atom": 69, "magnetic_order": "none"}, "notes_on_the_results": {"notes": ["Charges from +1 to −1 were calculated, in a supercell of 72 atoms whose images lie 10.5 Å apart. There, at one mean-value k-point, away from Γ, VASP relaxed twelve defect structures with PBEsol, and then, with r²SCAN, the best at each charge that the defect held. A relaxation stops, often at its first step in the second functional, once it is predicted to gain under 4 meV more in the first or 8 meV in the second, and that gain is counted. One that runs out of steps may have up to 50 meV left. The size correction (after Kumagai and Oba) uses a static permittivity of 27. Of three sites it is on the one that is lowest at a charge of +1, by 0.03 and 0.08 eV in PBEsol. Its other charges were started only there, and on another site its levels may differ. Of the four sites that As has, only three were calculated.", "Aligned by the mean electrostatic potential, HSE06's valence-band top lies 0.22 eV below r²SCAN's, and its conduction-band bottom 0.18 eV above r²SCAN's, whose gap is 0.85 eV with the supercell's settings. These values leave out spin–orbit coupling, which narrows the ground state's gap by 0.12 eV. Unless it is said below, a deep level stays put while those edges move, so its depth changes by that edge's shift.", "The level (+1/0) is shallow: no deeper state of its electron was found by a search that began in PBEsol, and a hydrogen-like model with a calculated band mass of 0.29 free-electron masses binds it by under 0.01 eV.", "At a charge of +1, it has 4 Ir at 2.43 to 2.58 Å and 5 Ti at 3.01 Å, where As had 4 Ir at 2.52 to 2.60 Å and 5 Ti at 3.00 Å.", "These energies put the crystal 69 meV per atom above its competing phases of other formulas, so it is taken as level with them, which narrows the chemical potentials' range or fixes them.", "This method can miss carriers that trap themselves on low-spin Co in its oxides, so it may miss one on Ir here, and a shallow level may in truth be deep. At a charge of −1 the extra electrons spread widely from each of the search's usual starting structures that settled in PBEsol, whose conduction band lies too low. So four distorted starting structures were relaxed again at a k-point where that band lies 0.20 eV higher. None gave a settled structure with those electrons localised in the gap. A DX centre isn't ruled out.", "With the Fermi level at the valence-band top, the formation energy is 4.24 eV at a charge of −1. By these runs that charge is never stable, and in a larger cell the defect may not keep it.", "No growth is in equilibrium with so unstable a crystal. Its own atoms' chemical potentials are on average 0.07 eV higher than those that are used, and one element's may be many times that, which would shift the formation energies, but not the levels.", "The remaining notes are on the crystal's structure and ground state.", "The ground state's band edges weren't searched for again with spin–orbit coupling, so its gap with that may be too wide.", "Spin–orbit coupling narrows the gap in r²SCAN little, if at all. In our tests on such compounds of Pb, Bi or Po, that gap was typically 20 to 30% narrower than HSE06's, which may itself be too wide."], "on_the_method": {"known_error": "Twenty donors' levels were 0.15 eV from measured ones on average, but the seven deeper than 0.1 eV were 0.4 off and the worst 1.4; formation energies were 0.5 eV off for Schottky and Frenkel pairs, nearly all in halides, and a like calculation of neutral oxygen vacancies was 0.8 eV off."}}, "run_times": {"this_property": ["Our DFT code, r²SCAN single point (24 atoms, 24 k-points): 58 s on 4 vCPUs (Intel Xeon).", "Our DFT code, HSE06 single point with band energies (24 atoms, 48 k-points, bands at 1 k-point): 7.2 min on 32 vCPUs (Intel Xeon).", "Our DFT code, r²SCAN single point with band energies (24 atoms, 48 k-points, bands at 4 k-points): 12 s on 16 vCPUs (AMD EPYC).", "Our DFT code, r²SCAN DFPT Γ-point phonons, permittivity and Born charges with their ground state (24 atoms, 63 k-points, 250-point k-mesh for the density and further k-points of its own for the field's response): 12 min on 16 vCPUs (AMD EPYC).", "pydefect, finite-size charge corrections, 12 runs: 2 to 4 s each on 4 vCPUs (AMD EPYC), summing to 35 s.", "Its runs, timed or not, include those on the perfect crystal, and any on an element, but not those behind its hull of competing phases."]}}